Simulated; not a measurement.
{"formula": "BaLaTcN4", "space_group": "P2_1/m", "property": "spin–orbit splittings at the band edges", "method": {"name": "r²SCAN with spin–orbit coupling", "program": "dft", "known_error": "In our tests on 11 semiconductors with no atom heavier than tellurium, r²SCAN's split-off energies were typically 5% under the measured ones (in Carrier and Wei, arXiv:cond-mat/0403409), while its gaps are usually too narrow, and its spin splittings have had only one test against measurement (Sakano et al., arXiv:1205.3005)."}, "notes": ["The bands, and so the gap, were made self-consistent with spin–orbit coupling, with no atom moved.", "The crystal has an inversion, which with time reversal keeps every level twofold, so no band's spins are split.", "Coordinates of k are in the reciprocal axes of the conventional cell.", "The remaining notes are on the crystal's structure and ground state.", "The gap in r²SCAN is typically 20 to 30% too narrow, by our tests."], "values": {"r²SCAN_gap_without_the_coupling_eV": 2.17, "r²SCAN_gap_with_the_coupling_eV": 2.17, "valence_top_at": "near k = (0.5, 0, −0.04)", "conduction_bottom_at": "near k = (0.17, 0, −0.02)", "valence_spin_splitting_meV": 0, "valence_spin_splitting_coefficient_α_eV_Å": 0, "conduction_spin_splitting_meV": 0, "conduction_spin_splitting_coefficient_α_eV_Å": 0}, "structure": {"cell": {"a": 6.176, "b": 5.883, "c": 7.469, "beta": 106.98}, "sites": [["Ba", "2e", 0.2155, 0.25, 0.4274], ["La", "2e", 0.28, 0.25, 0.9472], ["Tc", "2e", 0.7402, 0.25, 0.8202], ["N", "2e", 0.9195, 0.25, 0.0549], ["N", "2e", 0.9245, 0.25, 0.6717], ["N", "4f", 0.4469, 0.5076, 0.2158]], "relaxed_in": "r²SCAN", "starting_structure": "a calculated one from the Alexandria database"}, "ground_state": {"method": "r²SCAN", "program": "dft", "energy_above_hull_meV_per_atom": 0, "magnetic_order": "none"}, "notes_on_the_results": {"notes": ["Without the coupling, neither edge is a threefold level that lies clear of the other bands, so no split-off energy is given."]}, "run_times": {"this_property": ["r²SCAN+SOC single point with band energies (14 atoms, 36 k-points, with a search for the band edges over many further k-points): 16 s on 16 vCPUs (Intel Xeon)."]}}